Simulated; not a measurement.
{"reaction": "SbEt2 → SbEt + Et", "what": "Loss of Et from diethylantimony as a radical, in the gas", "ligands": {"Et": "ethyl"}, "about": "Each species is calculated as one uncharged molecule in vacuum, in its lowest form found, whatever its form in a real solid, liquid or vapour. Molecules are chosen to fill series, and some have never been made.", "series": ["Loss of Et from MEt2 as a radical, in the gas", "Loss of X from SbX2 as a radical, in the gas", "Loss of Et from SbEtₙ as a radical, in the gas"], "method": {"program": "The DFT code, in Gaussian basis sets, with all electrons and scalar relativity (X2C).", "structures": "Shapes, conformers and spins were searched with the learned potential OrbMol-v2. The lowest few of each spin were then relaxed in PBE0-D3(BJ), which also gave the harmonic vibrations. That used x2c-TZVPPall on C and H, and the energies' basis on other atoms.", "energies": "Single points on those structures, each with a search for lower electronic states, in x2c-TZVPPall (quadruple zeta from K on) with added diffuse functions, and with no counterpoise correction. Open shells are unrestricted, and so is a singlet where that lowers it. Each species has the spin that is lowest in ωB97M-V, which is the main method. ωB97M(2) is a double hybrid.", "CCSD(T)": "On restricted Hartree–Fock orbitals, in x2c-TZVPPall, plus MP2's change on going to x2c-QZVPPall with added diffuse functions. Hf to Hg instead have cc-pwCVTZ-PP and cc-pwCVQZ-PP, with core potentials. The valence is correlated, with any shells just under it, and the rest is frozen. It isn't extrapolated to a complete basis.", "thermal_terms": "An ideal gas at 1 bar, of rigid rotors with PBE0-D3(BJ)'s unscaled harmonic vibrations. The entropy of modes under about 100 cm⁻¹ is damped by Grimme's formula. Only one conformer counts, so entropies and free energies of floppy molecules are rough. All the methods share these terms, and the spin–orbit shift.", "charges_and_bond_orders": "Intrinsic charges and spin populations come from the DFT code's own form of intrinsic atomic orbitals, and bond orders are Wiberg–Mayer indices in similar orbitals.", "spin_orbit_coupling": "Its shift is that of self-consistent two-component PBE0, in a triple-zeta basis with spin–orbit core potentials on heavy atoms. A light degenerate radical has its first-order lowering instead, and a free F, Cl or Br atom has its hydride's shift plus that lowering (an atom's from the DFT code's built-in PBE atom)."}, "check_against_measurements": "On 36 measured main-group bond enthalpies (nearly all to H, halogens or alkyls, and none of them to Ga or In), ωB97M-V is off by a mean of 10 kJ/mol (3.1%), and passes the marks that were set beforehand. Its changes between like molecules are 18% off, and 40 of the 40 clear ones have the right sign. The other methods' mean errors are PBE0-D3(BJ) 4.7% on 39, r²SCAN-D4 5.4% on 39, ωB97M(2) 3.3%, CCSD(T) 3.3% on 38. Cases that the two ωB97M functionals were probably fitted to don't count for those.", "check_of_the_search": "Of 139 random reactions that were searched again, with 2.5 times the effort and other random starts, 0 of 263 species and 2 of 32 saddles came out over 4 kJ/mol lower. The largest fall in a barrier was 41 kJ/mol (13%). The reaction enthalpies moved by a mean of 0.1 kJ/mol (0.04%). That leaves out 1 whose repeat hadn't ended.", "products_less_reactants": {"enthalpy_at_298_K_kJ_per_mol": {"ωB97M-V": 210.1, "PBE0-D3(BJ)": 205.0, "r²SCAN-D4": 189.6, "ωB97M(2)": 214.7, "CCSD(T)": 208.9}, "agreement": "The 5 values agree on its sign. They span 25 kJ/mol, or 12% of ωB97M-V's.", "its_parts_kJ_per_mol": {"ωB97M-V electronic energy": 226.2, "spin–orbit shift": -3.3, "PBE0-D3(BJ) zero-point energy": -16.1, "heating to 298 K": 3.2}, "PBE0-D3(BJ)_entropy_at_298_K_J_per_mol_K": 184, "ωB97M-V_Gibbs_energy_at_1_bar_kJ_per_mol": {"298 K": 155, "500 K": 117, "700 K": 79}, "D3(BJ)_dispersion's_part_of_PBE0's_value_kJ_per_mol": 12.5}, "the_broken_bond_in_PBE0-D3(BJ)": {"ligand": "Et", "distances_Å": {"Sb–C": 2.174}, "bond_order": 0.95, "relaxed_force_constant_N_per_m": 190, "ligand's_intrinsic_charge_e": -0.21, "ligand's_Bader_charge_e": -0.33, "electronic_energy_to_part_the_unrelaxed_fragments_kJ_per_mol": 251, "their_relaxation_afterwards_kJ_per_mol": {"the rest": 0, "the ligand": -31}}, "ceilings_on_the_rate": {"method": "A rough ceiling, as no path was searched: the equilibrium constant, times the rate at which the two products would rejoin if every collision of hard spheres 5 Å across did so, and at most kT/h. A barrier to rejoining, a change of spin or the need to line up makes the real rate lower, perhaps by powers of ten. It's the forward rate alone, in the high-pressure limit, so a small molecule at a reactor's pressure can be far slower, and a surface far faster. The rates aren't checked against measurements, and an error of 10 kJ/mol changes one 8-fold at 300 °C. The methods share their entropies, whose error can be tenfold too, and isn't in the spread.", "200 °C": {"log10_of_the_rate_per_s": {"ωB97M-V": -3.6, "PBE0-D3(BJ)": -3.0, "r²SCAN-D4": -1.3, "ωB97M(2)": -4.1, "CCSD(T)": -3.5}, "spread_across_methods_in_powers_of_ten": 2.8, "in_ωB97M-V": {"set_by": "the products' parting", "ΔH_kJ_per_mol": 209, "log10_of_the_prefactor_of_exp(−ΔH/RT)_per_s": 19.5}}, "300 °C": {"log10_of_the_rate_per_s": {"ωB97M-V": 0.4, "PBE0-D3(BJ)": 0.9, "r²SCAN-D4": 2.3, "ωB97M(2)": 0.0, "CCSD(T)": 0.6}, "spread_across_methods_in_powers_of_ten": 2.3, "in_ωB97M-V": {"set_by": "the products' parting", "ΔH_kJ_per_mol": 209, "log10_of_the_prefactor_of_exp(−ΔH/RT)_per_s": 19.5}}, "400 °C": {"log10_of_the_rate_per_s": {"ωB97M-V": 3.3, "PBE0-D3(BJ)": 3.7, "r²SCAN-D4": 4.9, "ωB97M(2)": 2.9, "CCSD(T)": 3.4}, "spread_across_methods_in_powers_of_ten": 1.9, "in_ωB97M-V": {"set_by": "the products' parting", "ΔH_kJ_per_mol": 208, "log10_of_the_prefactor_of_exp(−ΔH/RT)_per_s": 19.4}}}, "species": [{"species": "SbEt2", "name": "diethylantimony", "formula": "C4H10Sb", "spin": "doublet", "⟨S²⟩_in_ωB97M-V": 0.754, "starts_relaxed": {"by the learned potential": 32, "by DFT, until clearly higher": 3}, "in_PBE0-D3(BJ)": {"bonds_to_the_centre": [{"ligand": "Et", "count": 2, "distances_Å": {"Sb–C": 2.174}, "bond_order": 0.95, "relaxed_force_constant_N_per_m": 190, "ligand's_intrinsic_charge_e": -0.21}], "angles_degrees": {"C–Sb–C": [95]}, "centre's_charge_e": {"intrinsic": 0.42, "Bader": 0.66}, "centre's_intrinsic_spin_population": 1.01, "dipole_moment_D": 1.04, "highest_filled_level_eV": -5.53, "orbital_gap_eV": 3.14, "zero_point_energy_kJ_per_mol": 340.7, "entropy_at_298_K_J_per_mol_K": 378, "strongest_harmonic_infrared_bands_[cm⁻¹,km/mol]": [[1212, 22], [3034, 84], [3059, 22], [3099, 49], [3124, 56]], "atoms_Å": "Sb 0.000 0.000 0.000; C 0.793 -2.736 1.272; C 0.680 -1.265 1.633; H -0.163 -3.142 0.935; H 1.119 -3.331 2.130; H 1.517 -2.900 0.470; H 1.640 -0.866 1.969; H -0.030 -1.112 2.448; C 2.971 -0.448 -0.844; C 1.560 -0.626 -1.378; H 3.176 0.595 -0.591; H 3.138 -1.040 0.058; H 3.717 -0.760 -1.580; H 1.408 -0.047 -2.291; H 1.363 -1.671 -1.629"}}, {"species": "SbEt", "name": "ethylantimony", "formula": "C2H5Sb", "spin": "triplet", "⟨S²⟩_in_ωB97M-V": 2.005, "spins_tried": ["singlet", "triplet"], "starts_relaxed": {"by the learned potential": 34, "by DFT, until clearly higher": 6}, "in_PBE0-D3(BJ)": {"bonds_to_the_centre": [{"ligand": "Et", "count": 1, "distances_Å": {"Sb–C": 2.175}, "bond_order": 0.97, "relaxed_force_constant_N_per_m": 188, "ligand's_intrinsic_charge_e": -0.19}], "centre's_charge_e": {"intrinsic": 0.19, "Bader": 0.31}, "centre's_intrinsic_spin_population": 2.01, "dipole_moment_D": 1.0, "highest_filled_level_eV": -5.94, "orbital_gap_eV": 3.47, "zero_point_energy_kJ_per_mol": 168.8, "entropy_at_298_K_J_per_mol_K": 307, "strongest_harmonic_infrared_bands_[cm⁻¹,km/mol]": [[491, 13], [1207, 20], [3034, 42], [3101, 21], [3125, 24]], "atoms_Å": "Sb 0.000 0.000 0.000; C -1.157 0.842 -2.761; C 0.122 0.290 -2.152; H -2.004 0.173 -2.590; H -1.418 1.813 -2.335; H -1.054 0.973 -3.842; H 0.967 0.959 -2.331; H 0.382 -0.678 -2.585"}}, {"species": "Et", "name": "ethyl radical", "formula": "C2H5", "smiles": "[CH2]C", "spin": "doublet", "⟨S²⟩_in_ωB97M-V": 0.753}], "run_times": ["search over shapes, conformers and spins, with the learned potential OrbMol-v2, 3 runs (7 to 15 atoms): 14 to 50 s each on 4 vCPUs (Intel Xeon).", "PBE0-D3(BJ) relaxations and vibrations, in the DFT code (15 atoms): 150 s on 8 vCPUs (AMD EPYC).", "single points in four functionals, with PBE0's charges and bond orders, in the DFT code (15 atoms): 57 s on 8 vCPUs (AMD EPYC).", "PBE0-D3(BJ) relaxations and vibrations, in the DFT code, 2 runs (7 to 8 atoms): 20 to 288 s each on 4 vCPUs (AMD EPYC).", "single points in four functionals, with PBE0's charges and bond orders, in the DFT code, 2 runs (7 to 8 atoms): 19 to 73 s each on 4 vCPUs (AMD EPYC).", "PBE0 single points without and with spin–orbit coupling, in the DFT code, 3 runs (7 to 15 atoms): 6 to 32 s each on 4 vCPUs (AMD EPYC).", "CCSD(T) in a triple-zeta basis, and MP2 in a quadruple-zeta one, in the DFT code (15 atoms): 320 s on 16 vCPUs (AMD EPYC).", "CCSD(T) in a triple-zeta basis, and MP2 in a quadruple-zeta one, in the DFT code (8 atoms): 69 s on 8 vCPUs (AMD EPYC).", "CCSD(T) in a triple-zeta basis, and MP2 in a quadruple-zeta one, in the DFT code (7 atoms): 9 s on 4 vCPUs (AMD EPYC).", "PBE0-D3(BJ) single points of the two unrelaxed fragments, in the DFT code (8 atoms): 9 s on 4 vCPUs (AMD EPYC)."]}